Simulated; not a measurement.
{"formula": "Zn3P2S8", "space_group": "P-4n2", "property": "the gap and the moments in a hybrid functional", "method": {"name": "a hybrid functional, starting from the crystal as relaxed in r²SCAN", "program": "dft", "settings": {"hybrid": "r2SCAN0"}, "run_in": "r²SCAN0", "as_run": ["The DFT code calculated the crystal as relaxed in r²SCAN, with no atom moved, in r²SCAN0, which has 25% exact exchange at every range, with the rest of exchange and correlation from r²SCAN."], "in_general": "Bands and any moments are made self-consistent in the hybrid from the ground state's magnetic order, with atoms held and without spin–orbit coupling. The less a crystal screens, the more exact exchange it needs. In our tests against 125 nonmagnetic solids' measured gaps, HSE06 was mostly nearer where PBE0 gave under 5 eV, which averaged 0.5 too wide. PBE0 was nearer above. Beyond 6.5 eV both fell short. The DFT code gives the levels and the moments, and our own scripts find the band edges among them."}, "notes": ["The DFT code calculated the crystal as relaxed in r²SCAN, with no atom moved, in r²SCAN0, which has 25% exact exchange at every range, with the rest of exchange and correlation from r²SCAN."], "values": {"band_gap_by_r²SCAN0_in_eV": 4.38}, "structure": {"cell": {"a": 7.833, "c": 9.096}, "sites": [["Zn", "2a", 0, 0, 0], ["Zn", "4h", 0, 0.5, 0.0154], ["P", "4f", 0.2423, 0.2577, 0.25], ["S", "8i", 0.0235, 0.7485, 0.8622], ["S", "8i", 0.0312, 0.237, 0.3749]], "relaxed_in": "r²SCAN", "starting_structure": "a measured one from the Crystallography Open Database"}, "notes_on_the_results": {"notes": ["Band gap (r²SCAN0): 4.38 eV, direct, at Γ. r²SCAN's own gap is 2.72 eV, and direct."]}, "run_times": {"this_calculation": ["r²SCAN0 single point with band energies (26 atoms, 3×3×3 k-mesh, bands at 5 k-points): 54 s on 16 vCPUs (AMD EPYC)."]}}